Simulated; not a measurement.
{"formula": "Ba2CdSi2O7", "space_group": "P-42_1m", "property": "electric field gradients and quadrupole couplings", "method": {"name": "r²SCAN", "program": "dft", "known_error": "In our tests on 74 crystals, 83 quadrupole couplings of various elements lay typically 10% from the measured ones, and within 25% four times in five, though small ones can be far off."}, "notes": ["The gradients are for atoms at rest. Vzz is the tensor's principal value of largest size. A coupling is the size of eQVzz/h, for the isotope's tabulated quadrupole moment Q (Stone, IAEA, INDC(NDS)-0833, 2021). A site's number counts its element's sites in the structure's order.", "The remaining notes are on the crystal's structure and ground state.", "The gap in r²SCAN is typically 20 to 30% too narrow, by our tests."], "caution": "Some of these results are doubtful; see the notes after them.", "structure": {"cell": {"a": 8.499, "c": 5.382}, "sites": [["Ba", "4e", 0.1655, 0.6655, 0.4904], ["Cd", "2a", 0, 0, 0], ["Si", "4e", 0.3669, 0.8669, 0.0549], ["O", "2c", 0, 0.5, 0.8578], ["O", "4e", 0.3585, 0.8585, 0.7576], ["O", "8f", 0.0757, 0.2076, 0.8008]], "relaxed_in": "r²SCAN", "starting_structure": "a guess, made by putting other elements into another crystal's structure, and relaxing or resizing it with learned potentials"}, "values": {"sites": {"Ba": {"Vzz_1e21_V_per_m2": -9.02, "asymmetry": 0.01, "isotope": "137Ba", "quadrupole_coupling_size_MHz": 51.5, "highest_NQR_line_MHz": 25.7}, "Cd": {"Vzz_1e21_V_per_m2": 10.1, "asymmetry": 0.0}, "Si": {"Vzz_1e21_V_per_m2": 3.39, "asymmetry": 0.89}, "O1": {"Vzz_1e21_V_per_m2": 7.35, "asymmetry": 0.22, "Vzz_axis": "at right angles to c", "isotope": "17O", "quadrupole_coupling_size_MHz": 4.55, "highest_NQR_line_MHz": 1.35}, "O2": {"Vzz_1e21_V_per_m2": 3.7, "asymmetry": 0.18, "Vzz_axis": "along c (towards a neighbouring Si)", "isotope": "17O", "quadrupole_coupling_size_MHz": 2.29, "highest_NQR_line_MHz": 0.683}, "O3": {"Vzz_1e21_V_per_m2": 4.95, "asymmetry": 0.64, "Vzz_axis": "at 18° to its shortest bond (to Si)", "isotope": "17O", "quadrupole_coupling_size_MHz": 3.06, "highest_NQR_line_MHz": 0.86}}}, "ground_state": {"method": "r²SCAN", "program": "dft", "energy_above_hull_meV_per_atom": 0, "magnetic_order": "none"}, "notes_on_the_results": {"notes": ["By Löwdin's projections, O1's p orbital along the axis of Vzz holds 1.61 electrons, and the two across it 1.79 each on average; O2's p orbital along the axis of Vzz holds 1.64 electrons, and the two across it 1.74 each on average; O3's p orbital along the axis of Vzz holds 1.67 electrons, and the two across it 1.76 each on average. These counts move charge from anions to cations, so they compare only between sites with like neighbours, and to about 0.03 electron. In our tests an imbalance of under 0.2 electron followed the gradient poorly.", "Where the asymmetry is near 1, Vzz's sign and axis say little."]}, "run_times": {"this_property": ["r²SCAN single point with electric field gradients (24 atoms, 90 k-points): 34 s on 4 vCPUs (Intel Xeon).", "r²SCAN single point (24 atoms, 90 k-points): 70 s on 4 vCPUs (Intel Xeon).", "Together these used 6.9 vCPU-minutes."]}}